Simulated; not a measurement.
{"formula": "Ba2YbBiO6", "space_group": "R-3", "property": "a calculation that gave no result", "of": {"calculation": "harmonic phonons", "settings": {"functional": "r2SCAN", "listed": true}}, "method": {"name": "harmonic phonons, for the crystal as relaxed in r²SCAN", "program": "dft"}, "notes": ["The remaining notes are on the crystal's structure and ground state.", "r²SCAN binds trivalent Yb too weakly, by about 0.6 eV for each Yb atom beyond its usual error, and divalent YbCl₂ by 0.4, in our tests against measurement. It also puts Yb's filled 4f levels too high, which narrows the gap of a compound of divalent Yb or closes it.", "Beside the open 4f shell of trivalent Ce, Eu or Yb, the gap in r²SCAN usually opens at the 4f levels, and was 4 to 8 times too narrow in our tests on five oxides.", "With spin–orbit coupling a gap in r²SCAN is usually too narrow, so it needn't be nearer the real one than the gap without.", "r²SCAN can choose the wrong magnetic order, or give one to a crystal that really has none."], "caution": "Some of these results are doubtful; see the notes after them.", "structure": {"cell": {"a": 6.056, "c": 14.709}, "sites": [["Ba", "6c", 0, 0, 0.2504], ["Yb", "3a", 0, 0, 0], ["Bi", "3b", 0, 0, 0.5], ["O", "18f", 0.0079, 0.4654, 0.2486]], "relaxed_in": "r²SCAN", "starting_structure": "a calculated one from the Materials Project"}, "ground_state": {"method": "r²SCAN", "program": "dft", "energy_above_hull_meV_per_atom": 0, "magnetic_order": "antiferromagnetic"}, "notes_on_the_results": {"notes": ["The spectrum isn't settled, since shifts of the atoms by about 0.003 Å changed the energy or the moments by more than harmonic forces allow."]}, "run_times": {"this_calculation": ["r²SCAN single point, with its SCF unconverged, 4 runs (20 atoms, 192 k-points, spin-polarised): 7.5 to 14 min each on 16 vCPUs (AMD EPYC), summing to 48 min.", "r²SCAN single point, 25 runs (20 atoms, 192 k-points, spin-polarised): 6.3 to 19 min each on 32 vCPUs (AMD EPYC), summing to 3.8 h.", "r²SCAN single point, 12 runs (20 atoms, 192 k-points, spin-polarised): 5.2 to 25 min each on 16 vCPUs (AMD EPYC), summing to 2.8 h.", "Together these used 180 vCPU-hours."]}}